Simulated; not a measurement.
{"material": "amorphous Ti₀.₆Be₀.₄O₁.₆ on monolayer WS₂", "family": "amorphous insulators on monolayer channels", "design": {"channel": "WS2", "host": "Ti", "guest": "Be", "share": 0.4, "nitrogen": 0}, "what": "one periodic stack of amorphous Ti₀.₆Be₀.₄O₁.₆ and monolayer WS₂, with two interfaces", "formula": "Be20Ti30W12H8O84S24", "method": "A stack is periodic, with one perfect trigonal prismatic sheet of 12 formula units between the two faces of a film of the insulator. The film was melted and quenched alone by the learned potential PET-MAD, with every mass set to 25 u, and four hydrogens on each face, which extra anions balance (two H₂O in an oxide). Restraints kept it within 21 Å, the anions apart, and each hydrogen on an anion near its face. That potential, with D3's dispersion, laid the sheet on the film and set the stack's height. Then r²SCAN+rVV10 relaxed its atoms for up to about eight steps at Γ, and r²SCAN at one other k-point lined up the sheet and the film's middle by the potentials at their atoms. The insulator's edges are medians over 6 cells of the glass alone, which PET-MAD quenched and r²SCAN relaxed. They are from PBE0 with 1/ε∞ of exact exchange, in one snapshot of PET-MAD's zero-point and 300 K vibrations. The sheet is cut from the 2H crystal, as r²SCAN+rVV10 relaxes that. Its edges are the free sheet's in HSE06, each moved as spin–orbit coupling moves r²SCAN's. The code is our DFT code, but for the crystal, the spin–orbit shifts and the glass's ε∞, which are VASP's.", "check_against_measurements": {"summary": "This method failed its check, against 20 barriers for holes by photoemission on MoS₂ and WS₂ of one or more layers. A change of insulator was 1.31 eV off (root mean square), where 0.5 was allowed and predicting no change gives 1.28. The values were 1.0 eV off, and the worst, one each of TiO₂ and ZnO, 2.5 eV. Three changes of channel on silica were 0.95 eV off, against 0.57. Six conduction edges by internal photoemission were from 0.4 eV too low to 1.4 eV too high. These figures are from before hydrogen was tethered to the anions in the melt. The channel's gap, which the barrier for electrons subtracts, is unchecked, as are the density, the permittivity and the bonds.", "properties": {}}, "caveats": ["The barriers rest on the dipoles of the film's faces, which the potential and the assumed amount of hydrogen set, and the standard errors leave that out. The potential feels no long-range field, and nothing keeps a film unpolarised. So a stack's barriers are for the film's middle, between faces whose own can differ by 2 eV. An insulator that is grown on a sheet may meet it quite differently, and its screening of the sheet's gap isn't included.", "A stack has a gap if r²SCAN gives it over 0.3 eV at its one k-point. The others are averaged in, and the mean is unsound if they are the majority.", "By our own rule, a cell is partly crystallised if its cations' strongest Bragg peak is over half a perfect crystal's. Glassy ones have 0.15 to 0.4 of it, and some lie between.", "The hybrid's gaps of these glasses can miss those of real films by about 2 eV either way. Silica's is 9.9 eV against a measured 8.9 (Afanas'ev and Stesmans, 2000).", "The quick quench leaves defects in some films, such as molecules of water, or silicon with under four anions."], "this_stack": {"electron_barrier_ev": -0.309, "hole_barrier_ev": 3.271, "r2scan_gap_at_one_k_point_ev": 1.069}, "mean_of_all_stacks": {"electron_barrier_ev": 0.59, "hole_barrier_ev": 2.372, "percent_with_a_gap": 100.0}, "partly_crystallised": false, "strongest_bragg_peak_of_the_cations": 0.26, "closest_pair_across_without_hydrogen": {"atoms": "S–O", "angstrom": 3.11}, "hydrogens_on_no_anion": 0, "oxygens_with_two_or_more_hydrogens": 0, "quench_ps": 14.7, "structure_from_learned_potential": {"lattice_angstrom": [[10.97, 0.0, 0.0], [-5.485, 9.5, 0.0], [0.0, 0.0, 26.386]], "sites_fractional": [["W", 0.1648, 0.6791, 0.0555], ["S", 0.8307, 0.3454, 0.9964], ["S", 0.8307, 0.3449, 0.1146], ["W", 0.3309, 0.0119, 0.0558], ["S", 0.9978, 0.6786, 0.9966], ["S", 0.9985, 0.6793, 0.1147], ["W", 0.1643, 0.1784, 0.0551], ["S", 0.8316, 0.8457, 0.9961], ["S", 0.8309, 0.8457, 0.1147], ["W", 0.3318, 0.5128, 0.0546], ["S", 0.9978, 0.1786, 0.9961], ["S", 0.9984, 0.1789, 0.1143], ["W", 0.498, 0.845, 0.0554], ["S", 0.1641, 0.5122, 0.9961], ["S", 0.1656, 0.5126, 0.1141], ["W", 0.4977, 0.3443, 0.0555], ["S", 0.1648, 0.0117, 0.9963], ["S", 0.1652, 0.0134, 0.1148], ["W", 0.6648, 0.6793, 0.0554], ["S", 0.3319, 0.3448, 0.9958], ["S", 0.3313, 0.3469, 0.1132], ["W", 0.831, 0.0117, 0.0553], ["S", 0.4986, 0.6793, 0.9959], ["S", 0.4973, 0.6783, 0.1143], ["W", 0.6644, 0.1781, 0.0554], ["S", 0.3314, 0.8456, 0.9964], ["S", 0.3317, 0.8459, 0.1145], ["W", 0.8317, 0.512, 0.0558], ["S", 0.497, 0.1769, 0.9967], ["S", 0.4981, 0.1785, 0.1146], ["W", 0.9978, 0.8457, 0.0556], ["S", 0.6652, 0.5121, 0.997], ["S", 0.6636, 0.5112, 0.1146], ["W", 0.9975, 0.345, 0.0553], ["S", 0.6641, 0.0115, 0.9961], ["S", 0.6636, 0.0114, 0.1146], ["O", 0.4296, 0.0481, 0.5115], ["O", 0.2973, 0.0454, 0.6596], ["O", 0.7641, 0.4251, 0.7747], ["Be", 0.9188, 0.5158, 0.7513], ["Ti", 0.0185, 0.5626, 0.6573], ["O", 0.8062, 0.6206, 0.5452], ["Ti", 0.8846, 0.2778, 0.4752], ["O", 0.6643, 0.9552, 0.65], ["O", 0.7615, 0.2253, 0.7279], ["Ti", 0.6381, 0.4904, 0.7536], ["O", 0.8434, 0.2707, 0.5437], ["Be", 0.4869, 0.3945, 0.6641], ["O", 0.1736, 0.3732, 0.8078], ["O", 0.1359, 0.5718, 0.3865], ["Be", 0.2556, 0.0412, 0.322], ["O", 0.002, 0.2003, 0.7049], ["O", 0.4753, 0.7195, 0.3836], ["Ti", 0.8806, 0.7677, 0.7045], ["O", 0.0482, 0.5829, 0.7918], ["O", 0.6733, 0.1845, 0.4698], ["O", 0.096, 0.1822, 0.5446], ["O", 0.401, 0.7635, 0.2138], ["Be", 0.3706, 0.7981, 0.2654], ["O", 0.8793, 0.1093, 0.467], ["O", 0.965, 0.1191, 0.3201], ["Ti", 0.6164, 0.137, 0.5417], ["Be", 0.9158, 0.2834, 0.7036], ["Ti", 0.8626, 0.0567, 0.6522], ["Be", 0.457, 0.6195, 0.6977], ["O", 0.4835, 0.904, 0.4401], ["O", 0.6138, 0.9828, 0.5557], ["Ti", 0.2059, 0.1671, 0.5914], ["O", 0.3856, 0.3384, 0.3624], ["Ti", 0.5012, 0.0959, 0.442], ["O", 0.8992, 0.8916, 0.5103], ["O", 0.5926, 0.4866, 0.6182], ["Ti", 0.0529, 0.0679, 0.7239], ["O", 0.9092, 0.6039, 0.7021], ["O", 0.4911, 0.9123, 0.3004], ["Ti", 0.793, 0.3158, 0.3382], ["O", 0.3216, 0.9695, 0.7666], ["O", 0.1798, 0.0415, 0.4744], ["O", 0.4212, 0.6027, 0.6325], ["O", 0.8638, 0.2426, 0.3911], ["O", 0.3022, 0.609, 0.474], ["O", 0.0917, 0.4443, 0.6182], ["O", 0.0626, 0.8913, 0.7161], ["Ti", 0.4823, 0.7437, 0.452], ["Be", 0.2885, 0.0572, 0.5217], ["O", 0.8474, 0.2278, 0.6437], ["Be", 0.6926, 0.0147, 0.8232], ["O", 0.0082, 0.4492, 0.7167], ["Ti", 0.2516, 0.4529, 0.6459], ["Ti", 0.3747, 0.1028, 0.7211], ["O", 0.3139, 0.2027, 0.8558], ["O", 0.6616, 0.7689, 0.4487], ["Be", 0.4675, 0.7894, 0.7764], ["Ti", 0.1299, 0.9024, 0.6367], ["O", 0.0969, 0.1879, 0.4144], ["Be", 0.8234, 0.819, 0.4557], ["O", 0.1768, 0.079, 0.282], ["Be", 0.4614, 0.0144, 0.7937], ["O", 0.5386, 0.9361, 0.8021], ["O", 0.7676, 0.1845, 0.8236], ["O", 0.8566, 0.9316, 0.7059], ["Ti", 0.1837, 0.5201, 0.7718], ["O", 0.1412, 0.7655, 0.4539], ["O", 0.6079, 0.4947, 0.4498], ["Be", 0.3263, 0.149, 0.254], ["O", 0.6164, 0.3371, 0.8974], ["Ti", 0.2147, 0.2313, 0.8054], ["O", 0.9381, 0.4655, 0.3059], ["O", 0.6522, 0.6337, 0.3585], ["Ti", 0.5442, 0.9138, 0.3646], ["O", 0.5185, 0.5109, 0.7065], ["O", 0.0762, 0.0675, 0.646], ["O", 0.6384, 0.3692, 0.5228], ["Ti", 0.6481, 0.1902, 0.6722], ["O", 0.0787, 0.3951, 0.4774], ["O", 0.0444, 0.0831, 0.7943], ["Ti", 0.7849, 0.543, 0.4782], ["O", 0.6848, 0.1907, 0.2943], ["O", 0.1459, 0.741, 0.6417], ["Ti", 0.0305, 0.075, 0.4845], ["O", 0.7204, 0.9335, 0.3689], ["O", 0.9084, 0.479, 0.4633], ["Ti", 0.08, 0.6312, 0.3292], ["O", 0.6474, 0.7494, 0.5805], ["O", 0.5082, 0.0263, 0.6952], ["O", 0.9381, 0.937, 0.4182], ["Ti", 0.2788, 0.2115, 0.4091], ["O", 0.3756, 0.2384, 0.2084], ["Be", 0.6704, 0.9085, 0.5913], ["O", 0.3274, 0.6657, 0.7962], ["O", 0.3114, 0.3603, 0.4623], ["Be", 0.5237, 0.082, 0.3051], ["Ti", 0.704, 0.4385, 0.5851], ["O", 0.7569, 0.9321, 0.84], ["Be", 0.2368, 0.4431, 0.475], ["O", 0.0348, 0.7603, 0.3576], ["Ti", 0.9109, 0.0981, 0.3871], ["O", 0.5188, 0.4326, 0.8078], ["O", 0.3139, 0.3241, 0.6371], ["O", 0.4633, 0.5092, 0.5399], ["Be", 0.9193, 0.3394, 0.597], ["O", 0.8773, 0.4665, 0.611], ["O", 0.1734, 0.9757, 0.5723], ["O", 0.2771, 0.5124, 0.7109], ["O", 0.8756, 0.7059, 0.4464], ["O", 0.5418, 0.1818, 0.7972], ["Be", 0.5252, 0.5895, 0.5914], ["O", 0.221, 0.0272, 0.3794], ["Ti", 0.4588, 0.3767, 0.5025], ["Be", 0.6492, 0.7583, 0.3843], ["O", 0.7587, 0.6749, 0.7574], ["Ti", 0.8295, 0.799, 0.5707], ["O", 0.3564, 0.2179, 0.5458], ["O", 0.5332, 0.0796, 0.373], ["O", 0.8482, 0.9841, 0.5908], ["O", 0.9138, 0.7855, 0.6313], ["O", 0.6218, 0.234, 0.6035], ["O", 0.6953, 0.3946, 0.3658], ["Ti", 0.0685, 0.8594, 0.4141], ["O", 0.4422, 0.2253, 0.4412], ["Be", 0.717, 0.2603, 0.7825], ["O", 0.2643, 0.1924, 0.7413], ["Be", 0.5492, 0.9036, 0.6908], ["O", 0.2213, 0.7203, 0.289], ["Ti", 0.5783, 0.4601, 0.3792], ["O", 0.5047, 0.77, 0.721], ["O", 0.3907, 0.0872, 0.2911], ["Ti", 0.1167, 0.589, 0.4509], ["Ti", 0.5019, 0.2857, 0.844], ["O", 0.5476, 0.2908, 0.6953], ["H", 0.8912, 0.0837, 0.295], ["H", 0.1059, 0.104, 0.29], ["H", 0.3195, 0.6834, 0.2], ["H", 0.3138, 0.2725, 0.199], ["H", 0.0786, 0.6654, 0.8122], ["H", 0.8559, 0.9678, 0.837], ["H", 0.8657, 0.2271, 0.8316], ["H", 0.6452, 0.4114, 0.9222]]}, "structure_after_r2scan": {"lattice_angstrom": [[10.97, 0.0, 0.0], [-5.485, 9.5, 0.0], [0.0, 0.0, 26.386]], "sites_fractional": [["W", 0.1668, 0.6929, 0.0498], ["S", 0.8335, 0.359, 0.9905], ["S", 0.8333, 0.3586, 0.1095], ["W", 0.333, 0.0257, 0.05], ["S", 0.9998, 0.6925, 0.9905], ["S", 0.0004, 0.6928, 0.1095], ["W", 0.1665, 0.1924, 0.0497], ["S", 0.8335, 0.8595, 0.9903], ["S", 0.8331, 0.8594, 0.1094], ["W", 0.3339, 0.5265, 0.0494], ["S", 0.9999, 0.1925, 0.9902], ["S", 0.9999, 0.1924, 0.1092], ["W", 0.4999, 0.8591, 0.0498], ["S", 0.1666, 0.5261, 0.9902], ["S", 0.1674, 0.5262, 0.1091], ["W", 0.4995, 0.3581, 0.0501], ["S", 0.1663, 0.0255, 0.9903], ["S", 0.1666, 0.0262, 0.1095], ["W", 0.6666, 0.6933, 0.0498], ["S", 0.3337, 0.359, 0.9902], ["S", 0.3331, 0.3598, 0.1088], ["W", 0.8332, 0.0258, 0.0497], ["S", 0.5004, 0.6932, 0.99], ["S", 0.5001, 0.6927, 0.1092], ["W", 0.6664, 0.1921, 0.0498], ["S", 0.3332, 0.8594, 0.9903], ["S", 0.3335, 0.8595, 0.1093], ["W", 0.834, 0.5257, 0.0502], ["S", 0.4989, 0.191, 0.9906], ["S", 0.5001, 0.192, 0.1096], ["W", 0.9998, 0.8592, 0.0499], ["S", 0.6671, 0.5261, 0.9914], ["S", 0.6664, 0.5258, 0.1094], ["W", 0.0001, 0.3592, 0.0498], ["S", 0.6666, 0.0259, 0.9902], ["S", 0.6663, 0.0254, 0.1093], ["O", 0.4265, 0.0413, 0.514], ["O", 0.2976, 0.0403, 0.6615], ["O", 0.7546, 0.4171, 0.7761], ["Be", 0.9126, 0.5058, 0.7546], ["Ti", 0.0157, 0.5591, 0.66], ["O", 0.8055, 0.6158, 0.5466], ["Ti", 0.8822, 0.2735, 0.4766], ["O", 0.6671, 0.9468, 0.6517], ["O", 0.7614, 0.221, 0.7303], ["Ti", 0.6282, 0.4787, 0.7518], ["O", 0.8411, 0.2696, 0.5454], ["Be", 0.4815, 0.3913, 0.6635], ["O", 0.1884, 0.3761, 0.8085], ["O", 0.1308, 0.5636, 0.3871], ["Be", 0.2544, 0.0393, 0.3219], ["O", 0.9999, 0.1945, 0.7073], ["O", 0.4769, 0.7155, 0.3851], ["Ti", 0.8786, 0.7635, 0.7074], ["O", 0.0344, 0.5574, 0.7973], ["O", 0.6702, 0.1785, 0.4716], ["O", 0.095, 0.1781, 0.5458], ["O", 0.4067, 0.7677, 0.2156], ["Be", 0.3706, 0.7958, 0.2665], ["O", 0.8782, 0.1055, 0.4688], ["O", 0.9637, 0.1166, 0.3209], ["Ti", 0.6151, 0.1318, 0.5438], ["Be", 0.9149, 0.2781, 0.7055], ["Ti", 0.8648, 0.0507, 0.6553], ["Be", 0.4525, 0.616, 0.6974], ["O", 0.485, 0.8984, 0.4437], ["O", 0.6159, 0.9793, 0.5578], ["Ti", 0.2029, 0.1617, 0.5928], ["O", 0.3881, 0.3353, 0.3639], ["Ti", 0.4968, 0.0879, 0.4447], ["O", 0.8996, 0.8879, 0.5115], ["O", 0.5877, 0.4814, 0.618], ["Ti", 0.055, 0.065, 0.7284], ["O", 0.9099, 0.6003, 0.7062], ["O", 0.4907, 0.9079, 0.3029], ["Ti", 0.7953, 0.3137, 0.34], ["O", 0.3204, 0.9604, 0.7666], ["O", 0.1784, 0.0358, 0.4756], ["O", 0.4188, 0.6013, 0.6318], ["O", 0.8626, 0.2383, 0.3928], ["O", 0.3, 0.6026, 0.4738], ["O", 0.0876, 0.4404, 0.6187], ["O", 0.0617, 0.8882, 0.7191], ["Ti", 0.4821, 0.7368, 0.4537], ["Be", 0.2861, 0.0521, 0.5232], ["O", 0.8456, 0.2234, 0.646], ["Be", 0.6935, 0.0115, 0.8245], ["O", 0.0065, 0.4442, 0.7183], ["Ti", 0.2491, 0.4514, 0.6455], ["Ti", 0.3774, 0.0975, 0.7228], ["O", 0.3189, 0.1948, 0.8578], ["O", 0.6624, 0.7649, 0.4507], ["Be", 0.4646, 0.7851, 0.7764], ["Ti", 0.1281, 0.8995, 0.6392], ["O", 0.095, 0.1814, 0.4154], ["Be", 0.8242, 0.8147, 0.4573], ["O", 0.1799, 0.0821, 0.2819], ["Be", 0.4589, 0.006, 0.7951], ["O", 0.5396, 0.9307, 0.8026], ["O", 0.7595, 0.1795, 0.8273], ["O", 0.8571, 0.9275, 0.7088], ["Ti", 0.1814, 0.5144, 0.773], ["O", 0.1426, 0.7628, 0.4545], ["O", 0.6047, 0.4896, 0.4502], ["Be", 0.3327, 0.1556, 0.2556], ["O", 0.6382, 0.3679, 0.8904], ["Ti", 0.2337, 0.2381, 0.806], ["O", 0.9379, 0.4615, 0.3061], ["O", 0.6573, 0.6336, 0.36], ["Ti", 0.5431, 0.9093, 0.3666], ["O", 0.513, 0.5073, 0.7054], ["O", 0.0761, 0.0631, 0.6482], ["O", 0.6355, 0.3644, 0.5234], ["Ti", 0.6513, 0.1914, 0.6736], ["O", 0.0762, 0.3897, 0.4783], ["O", 0.0581, 0.0893, 0.7969], ["Ti", 0.782, 0.5374, 0.4788], ["O", 0.6846, 0.1856, 0.2977], ["O", 0.1427, 0.737, 0.644], ["Ti", 0.03, 0.0718, 0.4851], ["O", 0.7206, 0.9305, 0.371], ["O", 0.9059, 0.4742, 0.4638], ["Ti", 0.0783, 0.628, 0.3301], ["O", 0.6485, 0.7455, 0.5811], ["O", 0.5125, 0.0247, 0.6953], ["O", 0.9367, 0.9323, 0.4194], ["Ti", 0.2793, 0.2066, 0.4096], ["O", 0.3997, 0.2586, 0.2147], ["Be", 0.6743, 0.9055, 0.593], ["O", 0.3228, 0.6645, 0.7957], ["O", 0.3075, 0.3532, 0.4633], ["Be", 0.5223, 0.0787, 0.3075], ["Ti", 0.7017, 0.4354, 0.5856], ["O", 0.7625, 0.9314, 0.839], ["Be", 0.2337, 0.4373, 0.475], ["O", 0.0314, 0.7561, 0.3583], ["Ti", 0.9096, 0.0936, 0.3878], ["O", 0.492, 0.4054, 0.8019], ["O", 0.3113, 0.3216, 0.6374], ["O", 0.4618, 0.5079, 0.5392], ["Be", 0.9153, 0.3352, 0.5992], ["O", 0.8705, 0.4601, 0.6151], ["O", 0.1702, 0.9704, 0.5742], ["O", 0.2738, 0.5093, 0.7107], ["O", 0.8759, 0.7021, 0.4483], ["O", 0.5372, 0.1725, 0.7964], ["Be", 0.5236, 0.587, 0.5911], ["O", 0.2196, 0.0232, 0.3796], ["Ti", 0.4558, 0.3712, 0.5034], ["Be", 0.6505, 0.756, 0.3863], ["O", 0.7489, 0.6639, 0.7574], ["Ti", 0.8311, 0.7965, 0.5722], ["O", 0.3539, 0.2131, 0.5471], ["O", 0.527, 0.0717, 0.3757], ["O", 0.8509, 0.9798, 0.5928], ["O", 0.9106, 0.7791, 0.6342], ["O", 0.6198, 0.2297, 0.6049], ["O", 0.6994, 0.3926, 0.3694], ["Ti", 0.0678, 0.8547, 0.415], ["O", 0.4393, 0.2189, 0.4433], ["Be", 0.7124, 0.2533, 0.7844], ["O", 0.2666, 0.1876, 0.7406], ["Be", 0.5508, 0.9007, 0.6914], ["O", 0.2224, 0.719, 0.2915], ["Ti", 0.5808, 0.459, 0.3794], ["O", 0.501, 0.7654, 0.7211], ["O", 0.3909, 0.0843, 0.2925], ["Ti", 0.1146, 0.5848, 0.4515], ["Ti", 0.5048, 0.2813, 0.8442], ["O", 0.5497, 0.2923, 0.6963], ["H", 0.89, 0.0837, 0.2956], ["H", 0.1083, 0.1069, 0.2889], ["H", 0.3293, 0.6932, 0.1976], ["H", 0.353, 0.306, 0.2016], ["H", 0.0483, 0.6181, 0.8257], ["H", 0.8624, 0.9749, 0.8424], ["H", 0.847, 0.2294, 0.8453], ["H", 0.6554, 0.4286, 0.9197]]}, "definitions": "The barrier for holes is the channel's valence edge less the insulator's, and that for electrons is the insulator's conduction edge less the channel's. By our own rule, the glass's valence edge passes over one filled level for every 20 anions, which in oxides usually puts it 0.2 to 0.7 eV under the highest, and with nitrogen can put it further. Its conduction edge passes over up to as many empty levels that are spread over fewer than ten atoms.", "run_times": ["r²SCAN and HSE06 on the channel in our DFT code, 2 runs (3 to 12 atoms): 22 to 28 s each on 16 vCPUs (AMD EPYC, Intel Xeon).", "melt, quench and vibrations of the glass with PET-MAD, 6 runs (117 atoms): 2,431 to 4,009 s each on 4 vCPUs (AMD EPYC).", "r²SCAN relaxation of the glass in our DFT code, 6 runs (117 atoms): 171 to 417 s each on 16 vCPUs (AMD EPYC).", "levels of the glass in our DFT code, once with HSE06 and twice with dielectric-dependent PBE0, 6 runs (117 atoms): 434 to 1,098 s each on 16 vCPUs (AMD EPYC, Intel Xeon).", "melt and quench of the film with PET-MAD, 16 runs (142 atoms): 2,211 to 3,028 s each on 4 vCPUs (AMD EPYC).", "relaxation of the sheet on the film with PET-MAD and D3, 16 runs (178 atoms): 366 to 1,260 s each on 4 vCPUs (AMD EPYC, Intel Xeon).", "r²SCAN+rVV10 relaxation of the stack in our DFT code, 16 runs (178 atoms): 61 to 103 s each on 16 vCPUs (AMD EPYC, Intel Xeon)."]}